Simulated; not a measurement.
{"formula": "SrY2Si3O10", "space_group": "P-1", "property": "elastic stiffness", "method": {"name": "r²SCAN, from the stresses under strains of about 1% with the atoms relaxed, at 0 K", "program": "dft", "known_error": "In our tests of r²SCAN on semiconductors and insulators without moments, the bulk modulus was typically 6% from the measured one (167 crystals), and the shear modulus 4%, mostly too high (57)."}, "notes": ["The constants are the independent ones, in Voigt's notation, with x along a and y in the plane of a and b.", "The first three moduli are a polycrystal's, as Hill's means of Reuss's and Voigt's bounds, and they give the sound speeds and the Debye temperature. The hydrostatic bulk modulus is a single crystal's, in the limit of zero pressure. The minimum conductivity is Cahill's estimate of what vibrations alone would carry in the same solid fully disordered, at high temperature, and isn't the crystal's.", "An elastically stable crystal can still have unstable vibrations.", "The remaining notes are on the crystal's structure and ground state.", "The gap in r²SCAN is typically 20 to 30% too narrow, by our tests."], "structure": {"cell": {"a": 6.763, "b": 6.901, "c": 9.281, "alpha": 72.31, "beta": 86.39, "gamma": 88.05}, "sites": [["Sr", "2i", 0.0977, 0.4057, 0.3179], ["Y", "2i", 0.3406, 0.237, 0.6903], ["Y", "2i", 0.3609, 0.7458, 0.9927], ["Si", "2i", 0.1651, 0.8583, 0.3319], ["Si", "2i", 0.1726, 0.2272, 0.0412], ["Si", "2i", 0.3791, 0.755, 0.6273], ["O", "2i", 0.0303, 0.2781, 0.618], ["O", "2i", 0.0329, 0.7088, 0.0371], ["O", "2i", 0.1153, 0.0855, 0.2195], ["O", "2i", 0.2397, 0.8859, 0.4883], ["O", "2i", 0.2698, 0.5445, 0.7169], ["O", "2i", 0.3184, 0.3994, 0.0656], ["O", "2i", 0.3226, 0.1029, 0.9546], ["O", "2i", 0.3308, 0.7427, 0.2506], ["O", "2i", 0.3862, 0.8945, 0.7404], ["O", "2i", 0.4116, 0.2929, 0.4482]], "relaxed_in": "r²SCAN", "starting_structure": "a measured one from the Crystallography Open Database"}, "values": {"bulk_modulus_GPa": 98.3, "shear_modulus_GPa": 50.4, "young_modulus_GPa": 129, "poisson_ratio": 0.28, "elastically_stable": true, "elastic_constants_GPa": {"C11": 237, "C12": 33.8, "C13": 38.7, "C22": 202, "C23": 55.0, "C33": 205, "C44": 41.5, "C55": 36.7, "C66": 33.5, "C14": -0.4, "C15": 8.1, "C16": -12.1, "C24": 2.3, "C25": 7.4, "C26": -2.4, "C34": 18.1, "C35": -7.6, "C36": -12.4, "C45": 4.9, "C46": -9.7, "C56": -1.4}, "density_g_per_cm3": 4.11, "hydrostatic_bulk_modulus_GPa": 96.9, "bulk_modulus_bounds_GPa": [96.9, 99.8], "shear_modulus_bounds_GPa": [44.0, 56.7], "universal_anisotropy_index": 1.5, "bulk_over_shear_modulus": 1.95, "young_moduli_along_x_y_z_GPa": [220, 182, 173], "linear_compressibilities_along_x_y_z_per_TPa": [3.28, 3.49, 3.55], "longitudinal_sound_speed_km_per_s": 6.34, "transverse_sound_speed_km_per_s": 3.5, "mean_sound_speed_km_per_s": 3.9, "debye_temperature_K": 496, "minimum_lattice_thermal_conductivity_W_per_m_K": 1.4}, "ground_state": {"method": "r²SCAN", "program": "dft", "energy_above_hull_meV_per_atom": 0, "magnetic_order": "none"}, "run_times": {"this_property": ["r²SCAN relaxation in a fixed cell for the elastic constants, 13 runs (32 atoms, 54 k-points): from 30 s (4 steps) to 45 s (5 steps) on 16 vCPUs (AMD EPYC), summing to 8.0 min."]}}